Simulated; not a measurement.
{"formula": "Sr4SbP2", "space_group": "I-42d", "property": "electric field gradients and quadrupole couplings", "method": {"name": "r²SCAN+rVV10", "program": "dft", "known_error": "In our tests on 74 crystals, 83 quadrupole couplings of various elements lay typically 10% from the measured ones, and within 25% four times in five, though small ones can be far off."}, "notes": ["The gradients are for atoms at rest. Vzz is the tensor's principal value of largest size. A coupling is the size of eQVzz/h, for the isotope's tabulated quadrupole moment Q (Stone, IAEA, INDC(NDS)-0833, 2021).", "Spin–orbit coupling is left out, which can move the gradients at and beside Sb. In our tests it moved some heavy elements' by next to nothing, and Bi's in Bi₂Se₃ by over half."], "caution": "Some of these results are doubtful; see the notes after them.", "values": {"sites": {"Sr": {"Vzz_1e21_V_per_m2": -3.1, "asymmetry": 0.94, "isotope": "87Sr", "quadrupole_coupling_size_MHz": 22.8, "highest_NQR_line_MHz": 3.52}, "Sb": {"Vzz_1e21_V_per_m2": 5.29, "asymmetry": 0.0, "Vzz_axis": "along c", "isotope": "121Sb", "quadrupole_coupling_size_MHz": 69.5, "highest_NQR_line_MHz": 20.9}, "P": {"Vzz_1e21_V_per_m2": -2.31, "asymmetry": 0.43}}}, "structure": {"cell": {"a": 9.514, "c": 9.401}, "sites": [["Sr", "16e", 0.0723, 0.1733, 0.3145], ["Sb", "4a", 0, 0, 0], ["P", "8d", 0.3761, 0.25, 0.125]], "relaxed_in": "r²SCAN+rVV10", "starting_structure": "a calculated one from the Alexandria database"}, "ground_state": {"method": "r²SCAN+rVV10", "program": "dft", "energy_above_hull_meV_per_atom": 84, "magnetic_order": "none"}, "notes_on_the_results": {"notes": ["By Löwdin's projections, Sb's p orbital along the axis of Vzz holds 1.26 electrons, and the two across it 1.30 each on average. These counts move charge from anions to cations, so they compare only between sites with like neighbours, and to about 0.03 electron. In our tests an imbalance of under 0.2 electron followed the gradient poorly.", "At Sr and P, a coarser mesh of k-points may change the gradient by up to a quarter, or by 0.04 × 10²¹ V/m² where it is small.", "Where the asymmetry is near 1, Vzz's sign and axis say little."]}, "run_times": {"this_property": ["r²SCAN+rVV10 single point with electric field gradients, 2 runs (14 atoms): 18 s (6×6×6 k-mesh) and 24 s (8×8×8 k-mesh) on 16 vCPUs (AMD EPYC).", "r²SCAN+rVV10 single point (14 atoms, 6×6×6 k-mesh): 22 s on 16 vCPUs (AMD EPYC).", "Together these used 17 vCPU-minutes."]}}